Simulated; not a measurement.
{"formula": "FePd12In3", "space_group": "P4/mmm", "property": "magnetic moments under pressure", "method": {"name": "r²SCAN, from cells of slightly less and more volume with the shape and atoms relaxed, at 0 K", "program": "dft", "known_error": "In our tests of r²SCAN on three strongly magnetic metals, the net moment's fall with pressure was within 12% of the measured one in two of them, but three times too small in YFe₂, and in 29 crystals whose d ln m/d ln V was 1 or more, another meta-GGA found no magnetic order in half, and typically differed by a factor of two in the rest."}, "notes": ["The remaining notes are on the crystal's structure and ground state.", "r²SCAN puts the magnetic metals Cr, Fe and Co too low in energy beside many of their compounds, so one that has been made can seem unstable, most of all where that element is among its competing phases.", "r²SCAN can give a metal moments that are too large, or that the real one lacks, and can choose the wrong order."], "caution": "The crystal's structure or ground state is in some doubt; see the notes after the results.", "structure": {"cell": {"a": 3.977, "c": 15.768}, "sites": [["Fe", "1a", 0, 0, 0], ["Pd", "1c", 0.5, 0.5, 0], ["Pd", "1d", 0.5, 0.5, 0.5], ["Pd", "2h", 0.5, 0.5, 0.2435], ["Pd", "4i", 0, 0.5, 0.1159], ["Pd", "4i", 0, 0.5, 0.3719], ["In", "1b", 0, 0, 0.5], ["In", "2g", 0, 0, 0.2454]], "relaxed_in": "r²SCAN", "starting_structure": "a calculated one from the Alexandria database"}, "values": {"log_moment_slope_with_log_volume": 0.35, "hydrostatic_bulk_modulus_GPa": 165}, "ground_state": {"method": "r²SCAN", "program": "dft", "energy_above_hull_meV_per_atom": 24, "magnetic_order": "antiferromagnetic", "kind_of_order_is_decided_in_this_method": false}, "notes_on_the_results": {"notes": ["With 2% less and more volume (steps of 0.02 in ln V), and the shape and atoms relaxed, in the same magnetic order, the pressure changes by +3.48 and −3.12 GPa, which is a bulk modulus of 165 GPa. Each 1% of volume changes a by 0.33% and c by 0.34%.", "The integral of the spin density's size, which is 0.33 μB per atom, changes by −0.72% when squeezed and by +0.66% when stretched, so d ln m/d ln V is 0.35.", "The remaining notes are on the crystal's structure and ground state.", "The magnetic order is undecided, since the lowest states are too close to rank with confidence."]}, "run_times": {"this_property": ["r²SCAN relaxation in a fixed cell, 7 runs (32 atoms, 196 k-points, spin-polarised): from 1.7 min (3 steps) to 2.6 min (2 steps) on 16 vCPUs (Intel Xeon), summing to 15 min."]}}